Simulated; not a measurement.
{"formula": "CsMn(HSO4)(SO4)·2H2O", "space_group": "P1", "property": "relaxed structure and formation energy", "method": {"name": "r²SCAN+U (U = 1.7 eV on Mn)", "program": "dft", "known_error": "On oxides and halides with a U in our tests, it missed measured formation enthalpies by 0.03 eV per atom and volumes by 1% on average. Its competing phases and elements may have used any of our builds. Put on one zero, their energies agreed within 0.13 meV per atom in nine of ten, but about one magnetic run in fifty ended in another state."}, "notes": ["The hull is built from a list of measured and predicted phases of these elements, in the same method. Most of those were relaxed by a learned potential and then loosely by DFT, which in a few left the potential's cell as it was.", "The energies of the metals with a U, and of O₂, F₂ and Cl₂, each have a shift that is fitted to measured formation enthalpies.", "The formation energy leaves out zero-point energy, which matters with so much hydrogen.", "A label such as H1 counts that element's sites, in the structure's order.", "The formation energy is relative to bcc Cs, Mn's fitted energy, H₂ molecules, orthorhombic S₈ and O₂'s fitted energy.", "Our list of phases has no other structure of this formula, so none was compared.", "In our tests on oxides of divalent Mn or Ni, the gap in r²SCAN with a U was mostly too narrow, by up to 1.8 eV.", "r²SCAN+U can choose the wrong magnetic order, or give one to a crystal that really has none."], "caution": "Some of these results are doubtful; see the notes after them.", "structure": {"cell": {"a": 4.791, "b": 5.919, "c": 8.604, "alpha": 103.69, "beta": 96.12, "gamma": 93.82}, "sites": [["Cs", "1a", 0.0075, -0.0123, 0.0068], ["Mn", "1a", 0.0004, 0.9926, 0.4997], ["H", "1a", -0.0314, 0.3532, 0.3438], ["H", "1a", 0.3746, 0.7253, 0.6429], ["H", "1a", 0.5102, 0.4671, -0.0106], ["H", "1a", 0.6531, 0.2903, 0.3588], ["H", "1a", 1.0697, 0.6335, 0.6563], ["S", "1a", 0.4378, 0.6803, 0.2705], ["S", "1a", 0.5699, 0.3109, 0.7359], ["O", "1a", 0.1865, 0.7726, 0.653], ["O", "1a", 0.2712, 0.8815, 0.3208], ["O", "1a", 0.2803, 0.4558, 0.2635], ["O", "1a", 0.2972, 0.2863, 0.6353], ["O", "1a", 0.5131, 0.6851, 0.1068], ["O", "1a", 0.5104, 0.3025, 0.9093], ["O", "1a", 0.6974, 0.708, 0.3861], ["O", "1a", 0.7268, 0.5338, 0.7459], ["O", "1a", 0.7261, 0.1066, 0.6864], ["O", "1a", 0.8352, 0.2283, 0.3565]], "relaxed_in": "r²SCAN+U (U = 1.7 eV on Mn)", "before_relaxation": {"source": "a calculated one from the Alexandria database", "space_group": "P1", "cell": {"a": 4.969, "b": 5.969, "c": 8.749, "alpha": 104.21, "beta": 95.82, "gamma": 94.2}, "sites": [["Cs", "1a", 0, 0, 0], ["Mn", "1a", 0.0064, 0.9987, 0.5079], ["H", "1a", 0.0051, 0.3485, 0.3447], ["H", "1a", 0.2913, 0.6627, 0.6382], ["H", "1a", 0.4948, 0.5175, 0.016], ["H", "1a", 0.6967, 0.3073, 0.368], ["H", "1a", 0.9823, 0.6418, 0.6651], ["S", "1a", 0.434, 0.6798, 0.2697], ["S", "1a", 0.5729, 0.3106, 0.7408], ["O", "1a", 0.131, 0.7487, 0.6452], ["O", "1a", 0.2701, 0.8746, 0.3199], ["O", "1a", 0.2972, 0.4504, 0.2635], ["O", "1a", 0.3153, 0.2748, 0.6308], ["O", "1a", 0.4802, 0.6851, 0.0959], ["O", "1a", 0.5104, 0.3051, 0.9056], ["O", "1a", 0.702, 0.7167, 0.3663], ["O", "1a", 0.7135, 0.5405, 0.7468], ["O", "1a", 0.7426, 0.1172, 0.6882], ["O", "1a", 0.864, 0.2312, 0.358]]}}, "values": {"formation_energy_eV_per_atom": -1.582, "energy_above_hull_meV_per_atom": 5, "band_gap_eV": 4.53, "gap_is_direct": false, "least_direct_gap_eV": 4.65, "density_g_per_cm3": 2.95, "volume_Å3_per_atom": 12.35, "magnetic_order": "ferromagnetic", "kind_of_order_is_decided_in_this_method": false, "net_moment_μB_per_formula_unit": 5.0, "dimensions_of_bonding": 3, "is_polar": true, "nearest_neighbours_Å": {"H–O": 0.97, "S–O": 1.45, "Mn–O": 2.12, "Cs–O": 3.08}, "neighbours": {"Cs": "10 O at 3.08 to 3.28 Å", "Mn": "6 O at 2.12 to 2.22 Å [MnO₆ octahedron, angles 86 to 95°]", "H1 and H5": "1 O at 0.97 to 0.98 Å, facing 1 O at 1.84 to 2.00 Å (O–H···O 141 to 152°)", "H2 and H4": "1 O at 0.97 Å, facing 1 O at 2.26 to 2.31 Å (O–H···O 145 to 155°)", "H3": "1 O at 1.05 Å, facing 1 O at 1.44 Å (O–H···O 177°)", "S1 and S2": "4 O at 1.45 to 1.56 Å", "O1 and O10": "2 H at 0.97 to 0.98 Å (106° apart), 1 Mn at 2.20 to 2.22 Å and 1 Cs at 3.23 to 3.24 Å", "O2 and O9": "1 S at 1.47 to 1.48 Å, 1 Mn at 2.13 to 2.20 Å (S–O–Mn 135 to 137°) and 1 Cs at 3.08 to 3.19 Å", "O3 and O8": "1 S at 1.45 to 1.47 Å and 1 Cs at 3.18 to 3.20 Å", "O4 and O7": "1 S at 1.47 to 1.48 Å and 1 Mn at 2.12 to 2.18 Å (S–O–Mn 134 to 135°)", "O5": "1 H at 1.44 Å (bonded to another atom), 1 S at 1.50 Å and 2 Cs at 3.19 and 3.27 Å", "O6": "1 H at 1.05 Å, 1 S at 1.56 Å and 2 Cs at 3.25 and 3.28 Å"}, "lowest_mixture_of_other_formulas": [{"formula": "MnSO4·H2O", "space_group": "C2/c", "share_of_atoms": 0.474, "formation_energy_eV_per_atom": -1.616}, {"formula": "CsHSO4", "space_group": "P2_1/c", "share_of_atoms": 0.368, "formation_energy_eV_per_atom": -1.759, "structure_is_from": "the Materials Project"}, {"formula": "H2O", "space_group": "Cmc2_1", "share_of_atoms": 0.158, "formation_energy_eV_per_atom": -1.094, "structure_is_from": "the Materials Project"}], "energy_above_that_mixture_meV_per_atom": 5}, "notes_on_the_results": {"notes": ["DFT reaches this structure both by itself and after a learned potential has taken the relaxation's first steps. No distortion of lower symmetry was looked for, except any that an order of spins or orbitals brings, so the crystal may be unstable against one.", "Another state ties with parallel spins, which are shown by convention.", "The lowest orders that were compared lie within 1 meV per magnetic atom of each other, so in this method the crystal would order only below about 10 K, if at all, unless other pairs of spins couple more strongly.", "Through its 6 O, Mn shares corners with 4 S. Through its 4 O, each S shares corners with 2 Mn. That count leaves out Cs.", "The magnetic order is undecided, since the lowest states are too close to rank with confidence.", "The gap depends on the order: in r²SCAN+U and on the same k-points, another state, with opposed spins and no net moment, has a gap that is 0.15 eV wider.", "Occupations of the d shells' natural orbitals, out of 1 for each spin, with U = 1.7 eV on Mn: Mn, majority 1.00 × 3, 0.99 × 2 and minority 0.08, 0.07, 0.03, 0.02, 0.01.", "The band gap is indirect, from the zone-boundary point k = (0.5, 0, 0) to Γ. Both edges of the gap belong to the majority spin. The least direct gap within one spin lies at Γ. Here k is in the reciprocal axes of the conventional cell."]}, "run_times": {"relaxation_and_ground_state": ["The learned potential PET-OMat, first guess at the structure, which DFT may not use (19 atoms): 11 s on 4 vCPUs (AMD EPYC).", "r²SCAN+U single point, 13 runs (spin-polarised): from 5 s (19 atoms, 40 k-points) to 56 s (38 atoms, 96 k-points) on 16 vCPUs, summing to 4.4 min.", "r²SCAN+U single point, 3 runs (19 atoms, spin-polarised, light settings): from 22 s (24 k-points) to 26 s (32 k-points) on 4 vCPUs (Intel Xeon), summing to 73 s.", "r²SCAN+U relaxation, 2 runs (19 atoms, spin-polarised): 38 s (40 k-points, 12 steps) and 38 s (24 k-points, 10 steps) on 16 vCPUs (Intel Xeon).", "r²SCAN+U single point with band energies, 2 runs (19 atoms, 192 k-points, spin-polarised): 51 s (bands at 37 k-points) and 70 s (bands at 152 k-points) on 16 vCPUs (Intel Xeon).", "Together these used 2.1 vCPU-hours."]}}